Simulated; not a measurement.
{"formula": "GeIrTe", "space_group": "P2_1/c", "property": "lattice thermal conductivity", "of": {"temperature_K": 300}, "method": {"name": "the phonons' Boltzmann equation with three-phonon, four-phonon and isotope scattering, and wave-like tunnelling between branches, on forces from r²SCAN", "program": "The DFT code, phono3py 4.13 and FourPhonon 1.3, with our own scripts for the force constants", "known_error": "In our test of r²SCAN near 300 K on 44 crystals that are bonded in three dimensions, it lay typically 13% above single crystals' measured values and 50% above polycrystals', and one in ten was off by a factor of 2."}, "notes": ["The conductivity is a mean over directions, for the perfect lattice as it is at 0 K, whether or not that survives to this temperature.", "The force constants were fitted to the forces in 118 randomly displaced supercells, with Born charges found by perturbation theory with r²SCAN.", "The strongest bonds set the cubic forces' share, which says little of a loosely held atom.", "The carriers' medians are weighted by the heat that each mode carries, and that of the free path needn't be the product of the other two. These medians follow whichever modes still carry the heat, so more scattering can raise them.", "Branches are counted from the lowest at each wavevector.", "The phonons' mesh has 729 wavevectors, and a listed mode's share of the heat is that of all its equivalent wavevectors together. The modes nearest Γ also stand for the longer waves that the mesh misses, so their shares, and those of the lowest frequencies, depend on the mesh.", "Tunnelling between branches is in the conductivity, and is left out of the shares of the heat and of the medians.", "The grains' walls are taken to scatter every phonon. The values by axis within one grain include tunnelling.", "The crystal is taken as perfectly ordered, and any mixing of its elements on one kind of site, as in a solid solution, would usually lower the conductivity, and greatly if their masses differ widely.", "Wavevectors q are in the reciprocal axes of the conventional cell.", "The values leave out spin–orbit coupling."], "caution": "The crystal's structure or ground state is in some doubt; see the notes after the results.", "structure": {"cell": {"a": 6.438, "b": 6.381, "c": 6.502, "beta": 114.48}, "sites": [["Ge", "4e", 0.1467, 0.1492, 0.3328], ["Ir", "4e", 0.2194, 0.0087, 0.7076], ["Te", "4e", 0.3404, 0.6218, 0.6352]], "relaxed_in": "r²SCAN", "starting_structure": "a calculated one from the Alexandria database"}, "values": {"conductivity_W_per_m_K": 19, "conductivity_by_axis_W_per_m_K": {"a": 17, "b": 20, "c": 19}, "principal_conductivities_W_per_m_K": [17, 19, 20], "isotopically_pure_conductivity_W_per_m_K": 20, "conductivity_in_100_nm_grains_W_per_m_K": 9.3, "conductivity_by_axis_within_one_100_nm_grain_W_per_m_K": {"a": 8.4, "b": 10, "c": 9.4}, "frequency_below_which_heat_is_carried_in_100_nm_grains_cm-1": {"50%": 83, "90%": 144}, "percent_of_heat_by_the_lowest_three_branches_in_100_nm_grains": 56, "lattice_thermal_diffusivity_mm2_per_s": 9.7, "isochoric_heat_capacity_MJ_per_m3_K": 1.93, "heat_carriers": {"median_free_path_nm": 97, "median_speed_km_per_s": 2.5, "median_lifetime_ps": 36, "percent_of_heat_capacity_that_carries_half_the_heat": 2.1}, "frequency_below_which_heat_is_carried_cm-1": {"50%": 62, "90%": 127}, "percent_of_heat_by_frequency_cm-1": {"0 to 20": 7, "20 to 40": 19, "40 to 60": 21, "60 to 80": 20, "80 to 100": 12, "100 to 120": 9, "120 to 140": 6, "140 to 160": 4, "over 160": 3}, "percent_of_heat_by_branch": {"1": 30, "2": 21, "3": 22, "4": 4, "5": 4, "6": 3, "7 to 36": 17}, "modes_that_carry_the_most_heat": [{"branch": 3, "at": "q = (1/9, 0, −1/9)", "equivalent_wavevectors": 2, "frequency_cm-1": 31, "speed_km_per_s": 4.5, "lifetime_ps": 200, "percent_of_heat": 1.9}, {"branch": 1, "at": "q = (1/9, 0, 0)", "equivalent_wavevectors": 2, "frequency_cm-1": 15, "speed_km_per_s": 2.4, "lifetime_ps": 570, "percent_of_heat": 1.6}, {"branch": 3, "at": "q = (0, 1/9, 1/9)", "equivalent_wavevectors": 4, "frequency_cm-1": 41, "speed_km_per_s": 4.8, "lifetime_ps": 84, "percent_of_heat": 1.5}, {"branch": 1, "at": "q = (0, 1/9, 0)", "equivalent_wavevectors": 2, "frequency_cm-1": 15, "speed_km_per_s": 2.5, "lifetime_ps": 530, "percent_of_heat": 1.5}, {"branch": 3, "at": "q = (0, 0, 1/9)", "equivalent_wavevectors": 2, "frequency_cm-1": 30, "speed_km_per_s": 4.8, "lifetime_ps": 140, "percent_of_heat": 1.4}, {"branch": 3, "at": "q = (0, 1/9, 0)", "equivalent_wavevectors": 2, "frequency_cm-1": 31, "speed_km_per_s": 5.2, "lifetime_ps": 100, "percent_of_heat": 1.2}, {"branch": 1, "at": "q = (0, 0, 1/9)", "equivalent_wavevectors": 2, "frequency_cm-1": 16, "speed_km_per_s": 2.7, "lifetime_ps": 380, "percent_of_heat": 1.2}, {"branch": 3, "at": "q = (1/9, 1/9, 0)", "equivalent_wavevectors": 4, "frequency_cm-1": 40, "speed_km_per_s": 4.6, "lifetime_ps": 72, "percent_of_heat": 1.2}], "heat_capacity_weighted_anharmonic_linewidth_percent_of_frequency": 0.29, "cubic_forces_at_classical_thermal_displacements_percent_of_harmonic": 13, "four_phonon_percent_of_heat_carrying_phonons_scattering": 3, "tunnelling_percent_of_conductivity": 1}, "ground_state": {"method": "r²SCAN", "program": "dft", "energy_above_hull_meV_per_atom": 0, "magnetic_order": "none"}, "notes_on_the_results": {"notes": ["The direction of the lowest principal value lies 6° from the normal to b and c.", "The conductivity would be 3% higher without four-phonon scattering, and 1% lower in the relaxation-time approximation.", "Our own correction for the longest sound waves, which phono3py's mesh samples poorly, gives 9% of the conductivity.", "By the fitted force constants, the lowest optical mode at Γ is 86 cm⁻¹, with 44% of its kinetic energy on Te, 36% on Ir and 20% on Ge; and the lowest mode of the waves that double the cell, at q = (1/2, 0, 0), is 56 cm⁻¹, moving the atoms mostly along c, with 50% of its kinetic energy on Ir, 29% on Te and 22% on Ge. A mode can be low because its atoms are heavy, so these shares needn't show which atom is held most loosely.", "A separate calculation of its harmonic spectrum, by frozen waves, found no imaginary mode at its own wavevectors.", "The remaining notes are on the crystal's structure and ground state.", "Learned potentials relaxed some other structures of this formula and put them higher, and DFT didn't calculate them, so one may still be lower.", "Without spin–orbit coupling, a narrow gap in r²SCAN of a compound of Sb, Te, Hg or Tl can be too wide as well as too narrow."]}, "run_times": {"this_property": ["Drawing of randomly displaced supercells: 2 s on 4 vCPUs (AMD EPYC).", "r²SCAN single point, 102 runs: from 7 s (48 atoms, 6 k-points) to 54 s (60 atoms, 2×2×2 k-mesh) on 16 vCPUs, summing to 31 min.", "r²SCAN single point, 20 runs (36 atoms): from 37 s (2×2×2 k-mesh) to 43 s (9 k-points) on 4 vCPUs (Intel Xeon), summing to 13 min.", "r²SCAN DFPT permittivity and Born charges with their ground state (12 atoms, 96 k-points, 490-point k-mesh for the density and further k-points of its own for the field's response): 2.9 min on 16 vCPUs (AMD EPYC).", "phono3py and FourPhonon, phonon Boltzmann transport with three-phonon scattering and randomly sampled four-phonon processes, after a fit of force constants to given forces (12 atoms, 729 three-phonon q-points): 7.3 min on 16 vCPUs (AMD EPYC).", "Together these used 12 vCPU-hours."]}}